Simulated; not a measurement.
{"formula": "Tl4ThTe4", "space_group": "C2/m", "property": "phonon spectrum", "method": {"name": "harmonic phonons by finite displacements in r²SCAN+rVV10", "program": "The DFT code for the forces and phonopy 4.13 for the interpolation, with our own scripts for the force constants and sums", "known_error": "In our tests of r²SCAN on insulators without moments, the highest optical frequency at Γ, without any longitudinal shift, was typically 1.3% from the measured one (91 crystals) and the entropy at 298 K 1.2% (62), with nine in ten within about 6 and 4%, but one soft polar mode was 30% too low."}, "notes": ["The force constants are from frozen waves at 6 distinct wavevectors, on a superlattice that is at least 9 Å across.", "The LO–TO splitting is from Born charges and ε∞ found by perturbation theory with r²SCAN.", "The optical frequencies at Γ are without the shift of the longitudinal modes.", "On a superlattice under 10 Å across the displacements may be off by 5% or more, since it has few of the long waves on which they rest.", "The sums over the modes are given whether or not the crystal survives to each temperature, and leave out anharmonicity and thermal expansion.", "An instability between the calculated wavevectors could be missed, as could a weak one to a uniform strain.", "The Debye temperature is that of a Debye spectrum with the same mean frequency, and can lie far from the usual one, which rests on the sound waves.", "The dispersion's lines are in the reciprocal axes of the conventional cell, and run from Γ up to the wave that doubles the primitive cell. A point with * is interpolated, which is least sure for the lowest branches, and can make a real mode imaginary. At ζ = 0 the longitudinal modes have their shift for that direction. On a superlattice under 10 Å across, a low mode with * can be off by half or more, as one was in our test of HfVGe.", "Wavevectors q are in the reciprocal axes of the conventional cell.", "The vibrations are calculated without spin–orbit coupling, which can shift them with such heavy atoms.", "The remaining notes are on the crystal's structure and ground state.", "The gap in r²SCAN+rVV10 is typically 20 to 30% too narrow, by our tests.", "With spin–orbit coupling a gap in r²SCAN+rVV10 is usually too narrow, so it needn't be nearer the real one than the gap without."], "values": {"has_imaginary_modes": false, "highest_frequency_cm-1": 151, "optical_frequencies_at_gamma_cm-1": [26, 30, 33, 35, 35, 39, 40, 42, 48, 50, 56, 60, 82, 84, 86, 86, 92, 93, 103, 108, 112, 128, 130, 132], "highest_longitudinal_frequency_at_gamma_cm-1": 151, "frequencies_at_zone_boundary_cm-1": {"q = (1, 0, 1/2)": [11, 21, 24, 26, 28, 31, 35, 36, 38, 38, 43, 47, 55, 59, 62, 76, 84, 87, 87, 93, 100, 102, 109, 110, 128, 132, 140], "q = (0, 0, 1/2)": [13, 14, 22, 23, 29, 33, 36, 41, 41, 42, 43, 47, 49, 52, 67, 78, 83, 87, 91, 94, 96, 103, 108, 110, 127, 128, 150], "q = (1/2, 1/2, 0)": [16, 23, 26, 31, 33, 33, 40, 40, 42, 42, 46, 53, 53, 62, 75, 76, 83, 84, 86, 95, 101, 102, 109, 112, 128, 133, 133], "q = (1/2, 1/2, 1/2)": [19, 24, 27, 30, 32, 35, 38, 42, 42, 43, 45, 50, 55, 63, 76, 79, 82, 83, 85, 97, 100, 101, 108, 112, 129, 133, 134], "q = (1, 0, 0)": [22, 23, 26, 26, 32, 32, 35, 36, 38, 40, 40, 42, 55, 60, 63, 73, 82, 88, 90, 93, 100, 100, 109, 111, 125, 138, 143]}, "dispersion_cm-1": {"(ζ, 0, 0)": {"ζ = 0": [0, 0, 0, 26, 30, 33, 35, 36, 40, 42, 42, 48, 50, 60, 64, 82, 84, 86, 87, 93, 97, 103, 108, 112, 130, 130, 146], "ζ = 1/2*": [14, 17, 23, 26, 28, 34, 36, 36, 39, 40, 41, 45, 51, 59, 64, 78, 82, 88, 89, 92, 101, 102, 109, 110, 127, 135, 145], "ζ = 1": [22, 23, 26, 26, 32, 32, 35, 36, 38, 40, 40, 42, 55, 60, 63, 73, 82, 88, 90, 93, 100, 100, 109, 111, 125, 138, 143]}, "(0, ζ, 0)": {"ζ = 0": [0, 0, 0, 26, 30, 33, 35, 36, 39, 40, 43, 48, 50, 56, 60, 82, 86, 86, 92, 92, 93, 103, 112, 128, 130, 132, 137], "ζ = 1/2*": [15, 25, 28, 31, 33, 33, 39, 40, 41, 43, 46, 50, 53, 64, 75, 78, 81, 84, 85, 98, 99, 101, 110, 112, 128, 133, 134], "ζ = 1": [22, 23, 26, 26, 32, 32, 35, 36, 38, 40, 40, 42, 55, 60, 63, 73, 82, 88, 90, 93, 100, 100, 109, 111, 125, 138, 143]}, "(0, 0, ζ)": {"ζ = 0": [0, 0, 0, 26, 30, 33, 35, 38, 40, 40, 42, 48, 54, 60, 60, 82, 84, 86, 91, 93, 95, 103, 108, 112, 128, 130, 150], "ζ = 1/4*": [8, 9, 20, 24, 28, 32, 35, 40, 40, 41, 42, 48, 51, 55, 65, 80, 83, 87, 91, 93, 95, 103, 108, 111, 128, 129, 150], "ζ = 1/2": [13, 14, 22, 23, 29, 33, 36, 41, 41, 42, 43, 47, 49, 52, 67, 78, 83, 87, 91, 94, 96, 103, 108, 110, 127, 128, 150]}}, "density_of_states": {"bin_width_cm-1": 10, "percent_of_modes": [0, 3, 10, 16, 13, 7, 4, 5, 10, 9, 7, 3, 5, 6, 1, 0]}, "mean_frequency_cm-1": 68, "mean_frequency_by_element_cm-1": {"Tl": 43, "Th": 86, "Te": 89}, "debye_temperature_of_the_mean_frequency_K": 131, "widest_gap_cm-1": 0, "zero_point_energy_meV_per_atom": 12.7, "vibrational_free_energy_meV_per_atom": {"50 K": 9, "100 K": -3, "200 K": -44, "298 K": -97, "600 K": -305, "1000 K": -641}, "vibrational_entropy_J_per_K_mol_atoms": {"50 K": 16.3, "100 K": 30.6, "200 K": 47.0, "298 K": 56.7, "600 K": 74.1, "1000 K": 86.8}, "isochoric_heat_capacity_J_per_K_mol_atoms": {"50 K": 17.9, "100 K": 22.6, "200 K": 24.3, "298 K": 24.7, "600 K": 24.9, "1000 K": 24.9}, "isochoric_specific_heat_at_298_K_J_per_g_K": 0.142, "mean_on_site_force_constant_N_per_m": {"Tl": 27, "Th": 127, "Te": 66}, "rms_displacement_along_one_axis_at_298_K_Å": {"Tl": 0.181, "Th": 0.117, "Te": 0.138}, "rms_displacement_along_one_axis_at_0_K_Å": {"Tl": 0.048, "Th": 0.035, "Te": 0.044}, "rms_displacement_by_axis_at_298_K_Å": {"Tl": {"a": 0.177, "b": 0.186, "c": 0.178}, "Th": {"a": 0.13, "b": 0.096, "c": 0.129}, "Te": {"a": 0.152, "b": 0.124, "c": 0.148}}}, "structure": {"cell": {"a": 14.793, "b": 4.615, "c": 10.99, "beta": 119.44}, "sites": [["Tl", "4i", 0.1892, 0, 0.7507], ["Tl", "4i", 0.4244, 0, 0.5953], ["Th", "2a", 0, 0, 0], ["Te", "4i", 0.1755, 0, 0.3093], ["Te", "4i", 0.3852, 0, 0.0658]], "relaxed_in": "r²SCAN+rVV10", "starting_structure": "a calculated one from the Alexandria database"}, "ground_state": {"method": "r²SCAN+rVV10", "program": "dft", "energy_above_hull_meV_per_atom": 11, "magnetic_order": "none"}, "notes_on_the_results": {"notes": ["The zone's boundary is listed only where a wave doubles the cell. The softest mode there has 51% of its kinetic energy on Tl, 34% on Te and 16% on Th.", "The spectrum has no gap wider than 6 cm⁻¹."]}, "run_times": {"this_property": ["r²SCAN+rVV10 single point (9 atoms, 120 k-points): 34 s on 4 vCPUs (Intel Xeon).", "r²SCAN+rVV10 single point, 85 runs: from 13 s (9 atoms, 120 k-points) to 85 s (18 atoms, 60 k-points) on 16 vCPUs, summing to 58 min.", "r²SCAN DFPT permittivity and Born charges with their ground state (9 atoms, 81 k-points, further k-points of its own for the field's response): 94 s on 16 vCPUs (Intel Xeon).", "phonopy, phonon spectrum and thermal properties from given force constants (9 atoms): 3 s on 4 vCPUs (AMD EPYC).", "phonopy, phonon density of states from given force constants (9 atoms): 2 s on 4 vCPUs (AMD EPYC).", "phonopy, phonon dispersion from given force constants (9 atoms): 2 s on 4 vCPUs (AMD EPYC).", "Together these used 16 vCPU-hours."]}}